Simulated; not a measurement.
{"material": "amorphous SiO₂/largely crystalline HfO₂ with an oxide layer of 75% Nb and 25% Y", "family": "dipole layers between amorphous silica and largely crystalline hafnia", "design": {"dopant": "Y", "codopant": "Nb", "share": 75}, "added_cations_1e14_per_cm2": {"Nb": 5.44, "Y": 1.81}, "method": "Learned potentials made this structure. NEP89 quenched the two films, and PET-MAD relaxed them, and then, with every mass set to 25 u, melted the middle of the stack at 5000 K, held it at 3200 K for 4.5 ps, cooled it to 1400 K in 9 ps and then to 100 K, and relaxed it. r²SCAN at 500 eV (PAW, Γ point, dipole correction) then relaxed it for up to 12 steps, towards 0.12 eV/Å. Atoms tagged 0 stayed where the potentials put them, and those tagged 2 moved as one body. The undoped stacks' and crystalline oxides' values were calculated beforehand in the DFT code, with the same PAW files. A threshold shift is the vacuum step of a blank, which is the same stack with a layer of HfO₂, less this stack's.", "check_against_measurements": "This method missed its check: for six elements, differences between mean shifts were 0.32 V off, where 0.25 was allowed and predicting no change gives 0.44. That supports a large change's direction, and not its size. The other quantities are unchecked. No measured shift was compared for Nb. Measured with Y alone, in other stacks: −0.14 V for 0.1 nm of its oxide, and −0.22 V for 0.7 nm (Zheng et al., IEEE Transactions on Electron Devices, 2022).", "limits": "There is no silicon channel, gate metal or fixed charge, and the layer was put at the interface by hand. The potentials have no explicit long-range electrostatics. PET-MAD's energies favour large dipoles more than r²SCAN's do, so it probably exaggerates differences between layers. The slab's free faces can set its gap. The melt's height is fixed by an assumed volume for each oxide, which the added thickness mostly repeats.", "note": "This is one small glass. Its step scatters from glass to glass by 0.6 to 1.2 V, depending on the layer, so only the mean of many is a prediction. A state's shares are as the DFT code divides it among the atoms, and another division would give other shares.", "zero_of_the_shifts": "The blank only adds HfO₂ to HfO₂, which should shift nothing, yet its vacuum step lies 0.26 ± 0.05 V from that of the stack with no layer, for an unknown cause. So the zero of these shifts is unsure by about that much, and those from the blank were mostly more negative than the measured ones. This layer's mean shift is negative from the blank and positive from the stack with no layer, so the calculation doesn't show which way it moves a threshold.", "threshold_shift_of_all_cells_V": {"mean": -0.268, "standard_error": 0.062, "cells": 126, "mean_from_the_stack_with_no_layer": 0.007}, "r2SCAN": {"vacuum_step_hafnia_less_silica_eV": -1.739, "slab_gap_eV": 3.207, "highest_filled_state_shares": {"O": 0.93, "Si": 0.0, "Hf": 0.03, "Y": 0.0, "Nb": 0.03}, "lowest_empty_state_shares": {"O": 0.35, "Si": 0.0, "Hf": 0.04, "Y": 0.01, "Nb": 0.6}, "threshold_shift_V": 0.463, "largest_force_left_eV_per_angstrom": 0.087, "dopants": {"Nb": {"effective_coordination_number": 4.4, "oxygen_bond_angstrom": 1.896, "share_of_its_oxygens_on_Si": 0.04, "share_of_its_oxygens_on_Hf": 0.71}, "Y": {"effective_coordination_number": 4.87, "oxygen_bond_angstrom": 2.254, "share_of_its_oxygens_on_Si": 0.38, "share_of_its_oxygens_on_Hf": 0.12}}, "Si_O_Si_bridges": 46, "oxygens_on_one_Si": 4, "O_O_bonds": 0}, "structure_from_the_learned_potentials": {"cell_angstrom": [10.5, 10.5, 30.0], "elements": "O O O O O O Si O Si Si Si O O O O O Si Si Si O O O O O O Si Si Si O O O Si O O O O Si O O O O Si O O O O Si Si O O Si Si O O Si O O O O O Si Si Si Si O O O Si O O O Si O O Hf O O Hf Hf Hf O O O Hf O O O O Hf O O O Hf O O Hf O O O O Hf O Hf O O Hf O O O O O O Hf Hf Hf O Hf Hf O O O Hf Hf O Hf O O O Hf O Hf O O O O O O O O Hf Hf O O Hf O O O O Y Nb O Nb O O O O Y O O Nb O O O Nb Nb O O Nb O O", "tags": "01000110010010111010110110011101111010000110111101110000110000011010101022221112112112212212212122211122122221112211111112221112121121212122221111111111111111111111111111", "positions_angstrom": [[2.609, 7.785, 8.377], [6.358, 5.44, 11.654], [5.663, 5.964, 8.594], [4.306, 8.141, 6.428], [8.296, 1.01, 6.265], [6.862, 7.846, 12.106], [9.423, 0.439, 12.2], [8.242, 5.737, 7.589], [5.286, 4.387, 8.528], [9.834, 4.703, 11.858], [10.488, 8.053, 6.542], [6.395, 3.799, 7.518], [3.818, 4.292, 12.14], [2.153, 3.563, 5.808], [5.295, 3.747, 10.005], [1.507, 10.012, 9.028], [2.416, 5.046, 11.634], [8.825, 5.439, 6.102], [1.302, 8.406, 9.051], [3.838, 4.085, 7.866], [4.718, 0.824, 10.435], [2.892, 6.57, 11.769], [0.274, 1.742, 6.098], [8.38, 1.636, 11.756], [5.609, 10.106, 12.544], [6.728, 1.001, 6.595], [0.624, 3.317, 6.343], [4.186, 10.5, 11.774], [7.764, 6.865, 9.857], [10.205, 0.034, 10.839], [6.477, 1.127, 8.223], [5.773, 0.185, 9.377], [0.889, 4.971, 12.427], [6.896, 9.89, 10.276], [6.227, 3.066, 12.43], [6.797, 8.0, 7.613], [0.816, 3.592, 9.502], [1.538, 8.068, 6.025], [9.853, 0.628, 8.293], [2.889, 5.972, 6.353], [6.051, 10.086, 6.172], [2.32, 8.092, 11.677], [1.081, 2.028, 9.792], [4.785, 4.361, 5.449], [6.056, 8.871, 16.107], [2.042, 4.465, 10.156], [5.376, 4.148, 11.573], [0.404, 0.588, 9.513], [9.567, 6.902, 5.804], [9.995, 4.091, 10.362], [6.926, 9.452, 11.859], [7.501, 6.554, 11.413], [9.976, 4.324, 5.773], [4.895, 9.647, 8.493], [7.15, 6.618, 8.406], [6.222, 2.207, 5.612], [1.538, 8.57, 12.996], [1.146, 7.916, 10.558], [7.487, 4.775, 5.339], [0.604, 3.731, 7.897], [3.409, 4.463, 6.332], [5.507, 8.925, 7.175], [6.265, 3.812, 5.898], [7.749, 2.654, 12.822], [3.544, 9.054, 11.268], [0.049, 7.833, 8.194], [10.41, 0.759, 13.398], [2.859, 7.511, 6.793], [9.033, 6.139, 11.916], [9.984, 9.557, 6.194], [8.362, 9.752, 12.553], [9.77, 0.587, 6.686], [8.89, 3.613, 22.646], [1.897, 8.864, 22.653], [7.14, 10.278, 23.132], [3.64, 1.218, 24.661], [8.478, 3.812, 16.269], [2.004, 3.514, 20.508], [2.296, 2.673, 17.249], [5.392, 2.365, 24.234], [0.126, 8.989, 17.981], [8.894, 4.931, 18.983], [3.645, 8.91, 24.612], [0.068, 0.539, 18.402], [1.903, 7.025, 18.838], [1.893, 6.142, 22.844], [7.143, 6.469, 24.656], [3.586, 7.532, 20.649], [7.142, 5.028, 23.13], [1.892, 3.615, 22.649], [7.205, 2.315, 20.775], [5.395, 3.611, 22.648], [3.641, 10.277, 23.135], [7.18, 4.81, 20.945], [8.892, 8.862, 22.65], [6.983, 6.012, 19.161], [0.143, 6.469, 24.658], [5.39, 0.891, 22.846], [7.142, 1.22, 24.656], [7.015, 10.062, 20.978], [6.94, 7.135, 15.586], [0.16, 6.459, 16.526], [8.891, 2.366, 24.232], [3.643, 3.66, 24.606], [3.647, 6.017, 17.054], [1.894, 7.614, 24.236], [1.892, 0.892, 22.845], [0.141, 1.22, 24.659], [3.644, 6.467, 24.657], [3.633, 4.814, 20.979], [8.598, 7.153, 14.64], [5.461, 4.667, 19.024], [0.142, 10.279, 23.134], [3.642, 5.028, 23.13], [8.989, 8.811, 20.562], [7.693, 6.326, 17.251], [5.385, 3.374, 20.582], [3.691, 6.011, 19.152], [0.186, 4.278, 20.945], [1.598, 1.889, 19.273], [3.231, 8.662, 17.048], [5.393, 7.614, 24.232], [1.892, 2.365, 24.234], [0.141, 8.91, 24.61], [5.374, 8.614, 20.444], [3.833, 10.054, 21.036], [0.133, 10.069, 20.968], [8.892, 0.889, 22.844], [1.695, 8.471, 20.516], [5.39, 8.863, 22.647], [7.158, 0.855, 19.35], [5.355, 7.198, 18.893], [5.393, 6.14, 22.842], [8.664, 10.018, 18.972], [7.14, 8.911, 24.606], [1.192, 1.12, 16.76], [7.142, 3.662, 24.608], [1.049, 8.72, 15.463], [0.139, 3.662, 24.605], [0.142, 5.03, 23.131], [8.893, 7.614, 24.235], [8.893, 6.141, 22.844], [9.154, 2.009, 19.168], [8.846, 3.521, 20.513], [5.29, 1.785, 19.412], [2.292, 6.127, 14.588], [7.603, 1.94, 14.284], [2.708, 4.149, 18.725], [1.776, 0.032, 14.214], [1.362, 7.98, 17.179], [0.482, 3.841, 17.289], [3.536, 0.782, 19.58], [3.864, 0.064, 15.238], [3.68, 1.129, 17.641], [10.453, 7.509, 20.55], [5.497, 5.92, 14.876], [0.251, 7.15, 14.179], [8.896, 3.836, 12.87], [3.525, 2.215, 20.932], [4.559, 9.897, 16.727], [3.24, 3.533, 15.7], [9.315, 0.826, 16.622], [3.088, 0.726, 12.643], [8.03, 1.934, 16.125], [3.719, 5.349, 15.385], [2.088, 9.951, 19.162], [5.218, 9.922, 18.875], [9.608, 4.994, 17.218], [7.313, 7.563, 20.4], [6.72, 1.347, 17.259]]}, "structure_after_r2SCAN": {"cell_angstrom": [10.5, 10.5, 30.0], "elements": "O O O O O O Si O Si Si Si O O O O O Si Si Si O O O O O O Si Si Si O O O Si O O O O Si O O O O Si O O O O Si Si O O Si Si O O Si O O O O O Si Si Si Si O O O Si O O O Si O O Hf O O Hf Hf Hf O O O Hf O O O O Hf O O O Hf O O Hf O O O O Hf O Hf O O Hf O O O O O O Hf Hf Hf O Hf Hf O O O Hf Hf O Hf O O O Hf O Hf O O O O O O O O Hf Hf O O Hf O O O O Y Nb O Nb O O O O Y O O Nb O O O Nb Nb O O Nb O O", "tags": "01000110010010111010110110011101111010000110111101110000110000011010101022221112112112212212212122211122122221112211111112221112121121212122221111111111111111111111111111", "positions_angstrom": [[2.609, 7.785, 8.377], [6.392, 5.459, 11.654], [5.663, 5.964, 8.594], [4.306, 8.141, 6.428], [8.296, 1.01, 6.265], [6.914, 7.864, 12.113], [9.496, 0.433, 12.221], [8.242, 5.737, 7.589], [5.286, 4.387, 8.528], [9.891, 4.755, 11.856], [10.488, 8.053, 6.542], [6.395, 3.799, 7.518], [3.886, 4.297, 12.116], [2.153, 3.563, 5.808], [5.354, 3.736, 9.999], [1.512, 10.02, 9.005], [2.488, 5.055, 11.608], [8.825, 5.439, 6.102], [1.304, 8.414, 9.044], [3.838, 4.085, 7.866], [4.751, 0.847, 10.44], [2.967, 6.582, 11.676], [0.274, 1.742, 6.098], [8.515, 1.683, 11.785], [5.65, 10.115, 12.549], [6.728, 1.001, 6.595], [0.624, 3.317, 6.343], [4.241, 10.514, 11.774], [7.771, 6.883, 9.848], [10.243, 0.018, 10.844], [6.477, 1.127, 8.223], [5.783, 0.183, 9.374], [0.954, 5.034, 12.42], [6.914, 9.9, 10.276], [6.33, 3.081, 12.428], [6.797, 8.0, 7.613], [0.838, 3.595, 9.5], [1.538, 8.068, 6.025], [9.853, 0.628, 8.293], [2.889, 5.972, 6.353], [6.051, 10.086, 6.172], [2.388, 8.105, 11.642], [1.078, 2.029, 9.797], [4.785, 4.361, 5.449], [6.383, 9.0, 16.166], [2.08, 4.451, 10.149], [5.448, 4.143, 11.562], [0.409, 0.588, 9.507], [9.567, 6.902, 5.804], [10.039, 4.122, 10.37], [6.966, 9.468, 11.858], [7.534, 6.572, 11.404], [9.976, 4.324, 5.773], [4.895, 9.647, 8.493], [7.15, 6.618, 8.406], [6.222, 2.207, 5.612], [1.663, 8.566, 13.001], [1.176, 7.949, 10.564], [7.487, 4.775, 5.339], [0.604, 3.731, 7.897], [3.409, 4.463, 6.332], [5.507, 8.925, 7.175], [6.265, 3.812, 5.898], [7.856, 2.687, 12.847], [3.596, 9.085, 11.238], [0.049, 7.833, 8.194], [10.506, 0.682, 13.424], [2.859, 7.511, 6.793], [9.063, 6.163, 11.891], [9.984, 9.557, 6.194], [8.382, 9.8, 12.568], [9.77, 0.587, 6.686], [9.276, 3.698, 22.713], [2.283, 8.95, 22.72], [7.526, 10.363, 23.198], [4.026, 1.304, 24.727], [8.821, 3.831, 16.265], [2.384, 3.604, 20.57], [2.636, 2.754, 17.343], [5.778, 2.45, 24.301], [0.654, 9.02, 18.019], [9.216, 4.966, 19.021], [4.032, 8.995, 24.678], [0.484, 0.557, 18.479], [2.224, 7.11, 19.014], [2.279, 6.228, 22.91], [7.529, 6.554, 24.722], [3.969, 7.636, 20.715], [7.528, 5.113, 23.197], [2.279, 3.7, 22.716], [7.604, 2.416, 20.862], [5.781, 3.696, 22.714], [4.027, 10.362, 23.202], [7.551, 4.904, 21.004], [9.278, 8.947, 22.716], [7.334, 6.084, 19.21], [0.53, 6.554, 24.725], [5.777, 0.976, 22.913], [7.528, 1.305, 24.723], [7.419, 10.153, 21.025], [7.255, 7.254, 15.683], [0.497, 6.436, 16.555], [9.277, 2.451, 24.298], [4.029, 3.745, 24.672], [3.61, 6.235, 17.077], [2.28, 7.699, 24.302], [2.278, 0.977, 22.912], [0.528, 1.305, 24.725], [4.03, 6.552, 24.723], [4.006, 4.916, 21.036], [8.878, 7.218, 14.693], [5.819, 4.749, 19.069], [0.528, 10.364, 23.201], [4.028, 5.113, 23.196], [9.343, 8.88, 20.634], [8.042, 6.397, 17.308], [5.781, 3.462, 20.643], [4.028, 6.12, 19.219], [0.57, 4.374, 21.013], [1.976, 2.001, 19.332], [3.576, 8.788, 17.205], [5.779, 7.7, 24.298], [2.278, 2.45, 24.3], [0.527, 8.996, 24.676], [5.742, 8.7, 20.488], [4.256, 10.162, 21.117], [0.491, 10.145, 21.035], [9.278, 0.974, 22.91], [2.041, 8.555, 20.591], [5.776, 8.948, 22.714], [7.616, 0.966, 19.421], [5.696, 7.268, 18.92], [5.779, 6.225, 22.908], [9.083, 10.063, 19.003], [7.526, 8.996, 24.673], [1.555, 1.183, 16.845], [7.528, 3.747, 24.674], [1.464, 8.651, 15.509], [0.525, 3.747, 24.672], [0.528, 5.115, 23.198], [9.279, 7.7, 24.301], [9.279, 6.226, 22.911], [9.558, 2.054, 19.284], [9.234, 3.614, 20.583], [5.723, 1.864, 19.495], [2.593, 6.079, 14.484], [7.759, 1.982, 14.316], [3.074, 4.251, 18.785], [1.909, 0.035, 14.263], [1.817, 7.905, 17.211], [0.799, 3.872, 17.379], [3.95, 0.87, 19.653], [4.063, 0.074, 15.295], [4.066, 1.25, 17.707], [10.8, 7.584, 20.664], [5.759, 6.041, 15.091], [0.525, 7.123, 14.241], [8.987, 3.883, 12.896], [3.924, 2.316, 20.984], [4.869, 10.026, 16.766], [3.611, 3.647, 15.825], [9.676, 0.876, 16.621], [3.172, 0.732, 12.687], [8.368, 1.95, 16.119], [3.967, 5.456, 15.456], [2.451, 10.101, 19.319], [5.52, 9.996, 18.935], [9.92, 5.011, 17.25], [7.666, 7.65, 20.429], [7.126, 1.418, 17.345]]}, "run_times": ["melt and quench of 2 cells with the learned potential PET-MAD, 64 runs (170 atoms): 3,307 to 7,091 s each on 4 vCPUs (AMD EPYC, Intel Xeon).", "r²SCAN relaxation, 127 runs (170 atoms): 112 to 1,051 s each on 16 vCPUs (AMD EPYC, Intel Xeon).", "HSE06 single point, 4 runs (170 atoms): 429 to 949 s each on 16 vCPUs (AMD EPYC, Intel Xeon)."]}